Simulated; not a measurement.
{"formula": "LaP", "space_group": "Fm-3m", "property": "point defect", "of": {"defect": "V on La's site"}, "method": {"name": "HSE06 supercell at one k-point, with the atoms held where r²SCAN+rVV10 left them after a search in PBEsol, and corrected for its size", "program": "VASP 6.6.1, with our DFT code for the band gap and the permittivities, and pydefect 0.10.1 for the correction", "known_error": "Twelve levels of V to Ni in five semiconductors, none an oxide or halide, lay 0.2 eV too near the valence band on average and up to 0.75; those tests had no host whose gap r²SCAN closes."}, "caution": "Some of these results are doubtful; see the notes after them.", "values": {"host_band_gap_eV": 0.13, "stable_charges": [0], "transition_levels": []}, "structure": {"cell": {"a": 6.05}, "sites": [["La", "4a", 0, 0, 0], ["P", "4b", 0.5, 0.5, 0.5]], "relaxed_in": "r²SCAN+rVV10", "starting_structure": "a measured one from the Crystallography Open Database"}, "ground_state": {"method": "r²SCAN+rVV10", "program": "our DFT code", "energy_above_hull_meV_per_atom": 0, "magnetic_order": "none"}, "notes_on_the_results": {"notes": ["Charges from +2 to −2 were calculated, in a supercell of 54 atoms whose images lie 12.8 Å apart. There, at one mean-value k-point, away from Γ, VASP relaxed 24 defect structures with PBEsol, and then, with r²SCAN+rVV10, the best at each charge that the defect held. A relaxation stops, often at its first step in the second functional, once it is predicted to gain under 4 meV more in the first or 8 meV in the second, and that gain is counted. One that runs out of steps may have up to 50 meV left. The size correction (after Kumagai and Oba) uses a static permittivity of 58. Across a direct gap of only 0.32 eV that permittivity may be too large, and so the correction too small. It may also be unconverged.", "VASP then ran HSE06 on four of the defect's structures and on the perfect cell, with the atoms held. Those are the states that were stable in r²SCAN or might become so, and the hybrid hasn't tested any other charge. The valence-band top is the perfect cell's highest level, moved by r²SCAN's step from its k-point to the true top, and the gap of 0.1 eV is HSE06's by our DFT code.", "The defect is neutral at every Fermi level, with no level found in the gap. No positive state was found to be stable in the gap (though the crossing (+1/0) lies only 0.10 eV inside the valence band). No negative state was found to be stable in the gap (though the crossing (0/−1) lies only 0.18 eV inside the conduction band).", "Counting from the valence-band top, the study from r²SCAN+rVV10's energies, in the same gap, has (+2/+1) at 0.05 eV; (+1/0) not settled.", "At a charge of 0, with two unpaired electrons and 90% of the atoms' spin on one V, it has 4 P at 2.57 to 3.13 Å, where La had 6 P at 3.03 Å (of which 2 P are now 3.28 Å away), and lies 0.4 Å off the site.", "Where V has a partly filled d or f shell, its levels are less sure, since its structures and spins are r²SCAN's, and a hybrid too can misplace such a shell. Much of the conduction-band bottom lies on La, whose 4f levels r²SCAN+rVV10 misplaces, so the defect's levels are less sure than usual.", "Places off the site weren't searched at a charge of +2, and so small an ion may lie lower at one. Only the nearest neighbours are listed, so longer bonds may be left out.", "In r²SCAN+rVV10 the crystal's bands meet or nearly do, so its step to the valence-band top is rough.", "The remaining notes are on the crystal's structure and ground state.", "The ground state's bands, in r²SCAN+rVV10, touch or overlap only slightly, and that functional can close a real gap."]}, "run_times": {"this_property": ["Our DFT code, r²SCAN single point, 2 runs (2 atoms): 4 s (6×6×6 k-mesh) and 7 s (16×16×16 k-mesh) on 4 vCPUs (AMD EPYC).", "Our DFT code, r²SCAN single point with band energies, 4 runs (2 atoms): from 4 s (9×9×9 k-mesh, bands at 3 k-points) to 6 s (9×9×9 k-mesh, bands at 132 k-points) on 4 vCPUs (AMD EPYC), summing to 20 s.", "Our DFT code, HSE06 single point with band energies, 4 runs (2 atoms, 7×7×7 k-mesh): from 13 s (bands at 2 k-points) to 34 s (bands at 6 k-points) on 16 vCPUs (AMD EPYC), summing to 84 s.", "Our DFT code, r²SCAN DFPT Γ-point phonons, permittivity and Born charges with their ground state (2 atoms, 9×9×9 k-mesh, 14×14×14 k-mesh for the density and further k-points of its own for the field's response): 19 s on 4 vCPUs (AMD EPYC).", "pydefect, finite-size charge corrections, 28 runs: 1 to 4 s each on 4 vCPUs, summing to 63 s.", "Its runs, timed or not, include those on the perfect crystal, and the semilocal search for the defect's structures."]}}